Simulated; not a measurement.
{"stack_from_the_bottom_up": "Al-terminated CuAl2(110) | Si-terminated NiSi2(111)", "subject": "The electrical resistance and the adhesion of a clean, sharp join of two conductors, as at the floor of a via in a chip's wiring.", "series": ["Sharp joins with Al-terminated CuAl2(110) (what changes is the other conductor, and with it the match of the lattices)", "Sharp joins with Si-terminated NiSi2(111) (what changes is the other conductor, and with it the match of the lattices)"], "method": {"structure": "Plane-wave PAW r²SCAN in our DFT code, at 0 K, with a smooth cutoff centred on 480 eV and no spin–orbit coupling. The slab has 148 atoms and 85 Å², with vacuum beyond it and a dipole correction. Its crystals share one plane lattice, at which each bulk was relaxed along the normal. Each lead's outer planes keep that bulk's spacing, and the upper ones move as one block. The rest was relaxed with 12 k-points in the plane and 0.2 eV of Gaussian smearing, without spin.", "search": "The learned potentials PET-MAD-XS and PET-MAD proposed forms, in 1,080 relaxations and short anneals. Those varied each crystal's translation and twin, and the number of each lead's atoms at its face (by whole formula units), which come from or go to its bulk. The first, independent searches ended 0.01 and 0.04 J/m² over PET-MAD's lowest, and others went on from their forms, so a lower one may well exist. r²SCAN relaxed 8 forms, and the lowest that kept both leads' crystals whole is given. The faces, their terminations and orientation, and the repeat were chosen, and not searched. The interfaces were kept sharp, so mixing and reaction weren't tried.", "resistance": "Landauer transmission at zero bias between two semi-infinite perfect crystals, from plane-wave PAW DFT in our DFT code, in r²SCAN, PBEsol and LAK (the meta-GGA of Lebeda, Aschebrock and Kümmel), all on one structure. The junction's potential comes from a slab of 264 atoms, with about 15 Å or more of each crystal, k-points that span 38 Å or more, a Gaussian smearing of 0.1 eV and no search for lower electronic states. Each crystal's potential comes from a bulk run of its own. The plane waves fade out smoothly around 480 eV in r²SCAN, 360 eV in PBEsol and 570 eV in LAK. The conductance per area, G, is averaged over the electrons' energies at 300 K, with the atoms at rest, and is summed over 74 inequivalent k-points in r²SCAN, on a fixed mesh of 12×12. With G₁ and G₂ the perfect crystals' ballistic conductances, the specific resistance is 1/G − (1/G₁ + 1/G₂)/2, a formula that takes the arriving electrons' directions to be randomised. 1 fΩ m² is 10⁻¹⁵ Ω m².", "adhesion": "The work of adhesion parts two materials. A bare lead is left with a perfect, pure face, for which any atoms come from or go to its bulk. Each half keeps the stack's plane lattice, and was shaken and relaxed by r²SCAN, with no search for reconstructions. The energies are single points with 22 k-points and 0.15 eV of smearing, extrapolated to none, each with a search for lower electronic states, which tries other magnetic orders in r²SCAN only. PBEsol and RPBE use r²SCAN's structures, scaled evenly to their own mean volume of the two leads."}, "checks_and_errors": {"resistance": "This method missed its lab check. On sharp joins of 27 pairs of elemental metals, the main method differed from the resistances measured in cold, mostly sputtered multilayers by a factor of 1.8 on average, with 16 too high, and several off by over threefold. A magnet counted by a quarter of the sum of its two spins' resistances. Without the 4 pairs that mix most in those samples the mean factor was 1.6. Where two pairs' measurements differ by over 75%, it ordered them rightly 83% of the time. Through a layer of h-BN it was many orders of magnitude under the one measurement, whose transferred sheet may not have been in clean contact. We found no usable measurement for a conducting liner, a residue or a compound's join. As a second code, SIESTA with TBtrans repeated 88 of our smaller junctions in PBEsol, on the same structures and by the same formula. Of those, 53 had a liner or residue, and 81 were drawn at random. It gave no result on 2 more. It hadn't finished 2 more. Our DFT code's whole resistance differed from SIESTA's by a median 1.9%, and by at most 17%.", "adhesion": "Works of adhesion missed our lab check, on 12 similar pairs, nearly all with Cu. Clean cells at 0 K differed from the measurements, most of which were made hot, by 99% of their size on average (10 too high).", "our_tests_of_these_stacks": "In 12 stacks, longer leads with refined k-points moved the resistance by under 4%, but by 9% through graphene. In eight, denser k-points moved the work by under 1%. Relaxing 4 Å more of each lead moved the work by up to 3%, and the resistance by up to 4% in six joins and by 5, 9 and 21% through three crystalline films. In 12 joins drawn at random, a search of twice the effort from another seed found a form over 0.01 J/m² lower once, by 0.02 J/m². Another orientation can change both values far more. ", "limits": "A real join is often rough, mixed or contaminated. A small repeat has no widely spaced misfit dislocations, and fixes the crystals' orientation and strain."}, "layers_in_r²SCAN": {"lower CuAl2": {"crystal": "θ phase", "surface_cells": 4, "principal_strains_in_the_plane_percent": [2.5, 1.4], "strain_along_the_normal_percent": -1.7}, "upper NiSi2": {"crystal": "fluorite", "surface_cells": 7, "principal_strains_in_the_plane_percent": [-1.4, -2.4], "strain_along_the_normal_percent": 1.4, "least_angle_between_its_closest_rows_and_those_of_the_crystal_below_deg": 9}, "atoms_added_to_the_lower_and_the_upper_lead's_perfect_face": [0, 0]}, "resistance": {"by_method": {"r²SCAN": {"specific_resistance_fOhm_m2": 2.96, "conductance_per_fOhm_m2": 0.2324, "perfect_crystal's_ballistic_conductance_per_fOhm_m2": {"lower CuAl2": 0.905, "upper NiSi2": 0.635}, "percent_of_channels_reflected": {"lower CuAl2": 74.3, "upper NiSi2": 63.4}, "percent_that_must_reflect_for_want_of_a_channel_at_the_same_wavevector_of_this_cell": {"lower CuAl2": 31.0, "upper NiSi2": 2.0}, "change_in_the_resistance_on_every_other_k_point_percent": -1.5}, "PBEsol": {"specific_resistance_fOhm_m2": 2.57, "conductance_per_fOhm_m2": 0.2602, "perfect_crystal's_ballistic_conductance_per_fOhm_m2": {"lower CuAl2": 0.946, "upper NiSi2": 0.672}, "percent_of_channels_reflected": {"lower CuAl2": 72.5, "upper NiSi2": 61.3}, "percent_that_must_reflect_for_want_of_a_channel_at_the_same_wavevector_of_this_cell": {"lower CuAl2": 30.0, "upper NiSi2": 2.0}, "change_in_the_resistance_on_every_other_k_point_percent": -0.5}, "LAK": {"specific_resistance_fOhm_m2": 3.37, "conductance_per_fOhm_m2": 0.2097, "perfect_crystal's_ballistic_conductance_per_fOhm_m2": {"lower CuAl2": 0.887, "upper NiSi2": 0.597}, "percent_of_channels_reflected": {"lower CuAl2": 76.4, "upper NiSi2": 64.9}, "percent_that_must_reflect_for_want_of_a_channel_at_the_same_wavevector_of_this_cell": {"lower CuAl2": 34.0, "upper NiSi2": 2.0}, "change_in_the_resistance_on_every_other_k_point_percent": 0.0}}, "range_across_methods_as_percent_of_their_mean": 26.9, "what_it_adds_to_a_via_of_10_by_10_nm_in_r²SCAN_ohm": 29.6, "specific_resistance_if_the_join_scattered_every_electron_at_random_from_r²SCAN's_leads_fOhm_m2": 1.34}, "adhesion": {"lower CuAl2 | upper NiSi2": {"work_of_adhesion_J_m2": {"r²SCAN": 1.65, "PBEsol": 1.83, "RPBE": 1.22}, "work_functions_of_the_parted_faces_in_r²SCAN_eV": {"lower half": 4.39, "upper half": 4.52}}}, "other_low_forms": [{"r²SCAN_energy_over_the_given_form_J_m2": 0.012, "r²SCAN_specific_resistance_fOhm_m2": 3.24, "doubts": ["Some of these results are doubtful; see the notes after them."], "notes_on_the_results": {"doubts": ["In r²SCAN: a crystal's potential in the slab strays from its bulk's by over 0.15 eV somewhere, so the slab may be too short."]}}], "with_copper_for_comparison": {"Cu(111) | Al-terminated CuAl2(110)": {"work_of_adhesion_J_m2": {"r²SCAN": 2.43, "PBEsol": 2.59, "RPBE": 1.79}}}, "bonds_and_charges_in_r²SCAN": {"lower CuAl2 | upper NiSi2": {"spacing_of_the_two_first_layers_A": 1.67, "their_ranges_of_heights_A": [0.15, 0.13], "pairs_of_the_two_materials": {"Al-Si": {"shortest_A": 2.52, "within_2.78_A": {"per_nm2": 8.3, "mean_A": 2.6}}, "Al-Ni": {"shortest_A": 2.5, "within_3.01_A": {"per_nm2": 4.7, "mean_A": 2.61}}, "Cu-Si": {"shortest_A": 2.36, "within_2.92_A": {"per_nm2": 9.4, "mean_A": 2.48}}, "Cu-Ni": {"shortest_A": 3.05, "within_3.14_A": {"per_nm2": 1.2, "mean_A": 3.05}}}, "atoms_at_the_interface": {"lower CuAl2": {"Al": {"atoms": 4}}, "upper NiSi2": {"Si": {"atoms": 7}}}}, "the leads' deeper relaxed planes": {"lower CuAl2": {"Al": {"atoms": 16}, "Cu": {"atoms": 8}}, "upper NiSi2": {"Si": {"atoms": 21}, "Ni": {"atoms": 7}}}}, "notes": ["In LAK: a crystal's potential in the slab strays from its bulk's by over 0.15 eV somewhere, so the slab may be too short."], "structure": {"about": "The relaxed slab. Its first 28 atoms and its next 42 are perfect crystal, which the lower and the upper lead continue.", "cell_A": [[9.8376, 0.0, 0.0], [-4.9188, 8.6069, 0.0], [0.0, 0.0, 37.0]], "atoms_A": [["Al", 2.459, 7.236, 10.673], ["Al", 4.919, 2.933, 10.673], ["Al", -2.459, 7.236, 10.673], ["Al", 0.0, 2.933, 10.673], ["Al", 0.0, 5.87, 9.316], ["Al", 2.459, 1.567, 9.316], ["Al", 4.919, 5.87, 9.316], ["Al", 7.378, 1.567, 9.316], ["Al", 4.919, -0.005, 9.316], ["Al", 2.459, 4.299, 9.316], ["Al", 0.0, -0.005, 9.316], ["Al", -2.459, 4.299, 9.316], ["Al", -2.459, 7.236, 7.96], ["Al", 0.0, 2.933, 7.96], ["Al", 2.459, 7.236, 7.96], ["Al", 4.919, 2.933, 7.96], ["Cu", -1.23, 5.085, 7.23], ["Cu", 1.23, 0.781, 7.23], ["Cu", 3.689, 5.085, 7.23], ["Cu", 6.149, 0.781, 7.23], ["Cu", 1.23, 5.085, 7.23], ["Cu", 3.689, 0.781, 7.23], ["Cu", 6.149, 5.085, 7.23], ["Cu", 8.608, 0.781, 7.23], ["Al", 0.0, 7.236, 6.5], ["Al", 2.459, 2.933, 6.5], ["Al", 4.919, 7.236, 6.5], ["Al", 7.378, 2.933, 6.5], ["Si", 4.357, 2.171, 24.07], ["Si", 0.844, 3.4, 24.07], ["Si", 7.168, 4.63, 24.07], ["Si", 3.655, 5.859, 24.07], ["Si", 0.141, 7.089, 24.07], ["Si", -3.372, 8.318, 24.07], ["Si", 7.871, 0.941, 24.07], ["Ni", 3.662, 0.126, 24.884], ["Ni", 0.148, 1.355, 24.884], ["Ni", 6.472, 2.585, 24.884], ["Ni", 2.959, 3.815, 24.884], ["Ni", -0.555, 5.044, 24.884], ["Ni", 5.77, 6.274, 24.884], ["Ni", 2.256, 7.503, 24.884], ["Si", 2.263, 1.77, 25.698], ["Si", -1.25, 2.999, 25.698], ["Si", 5.074, 4.229, 25.698], ["Si", 1.56, 5.458, 25.698], ["Si", -1.953, 6.688, 25.698], ["Si", 4.371, 7.918, 25.698], ["Si", 5.777, 0.54, 25.698], ["Si", 6.481, 2.591, 27.224], ["Si", 2.968, 3.82, 27.224], ["Si", -0.546, 5.05, 27.224], ["Si", 5.779, 6.279, 27.224], ["Si", 2.265, 7.509, 27.224], ["Si", 3.67, 0.132, 27.224], ["Si", 0.157, 1.361, 27.224], ["Ni", 5.785, 0.546, 28.038], ["Ni", 2.272, 1.775, 28.038], ["Ni", -1.241, 3.005, 28.038], ["Ni", 5.083, 4.235, 28.038], ["Ni", 1.569, 5.464, 28.038], ["Ni", -1.944, 6.694, 28.038], ["Ni", 4.38, 7.923, 28.038], ["Si", 4.387, 2.19, 28.852], ["Si", 0.874, 3.419, 28.852], ["Si", -2.64, 4.649, 28.852], ["Si", 3.684, 5.879, 28.852], ["Si", 0.171, 7.108, 28.852], ["Si", -3.343, 8.338, 28.852], ["Si", 7.9, 0.96, 28.852], ["Al", 1.296, 5.257, 16.138], ["Al", 6.051, 0.652, 16.133], ["Al", -2.343, 7.175, 16.133], ["Al", -0.158, 2.934, 15.985], ["Cu", 3.697, 5.058, 15.628], ["Cu", 2.426, 7.269, 15.422], ["Cu", -1.145, 5.111, 15.474], ["Cu", 1.194, 0.795, 15.597], ["Cu", 6.15, 5.141, 15.648], ["Cu", 8.576, 0.801, 15.492], ["Cu", 4.958, 2.924, 15.75], ["Cu", 3.683, 0.701, 15.523], ["Al", 4.927, 7.246, 14.866], ["Al", 7.307, 2.965, 14.81], ["Al", -0.03, 7.22, 14.609], ["Al", 2.468, 2.91, 14.939], ["Al", 2.459, 5.731, 13.487], ["Al", 4.89, 1.542, 13.491], ["Al", -2.459, 5.869, 13.463], ["Al", 0.007, 1.587, 13.443], ["Al", 7.357, 0.1, 13.435], ["Al", 4.942, 4.332, 13.532], ["Al", -2.491, 8.595, 13.472], ["Al", -0.004, 4.296, 13.42], ["Al", -0.036, 7.236, 11.989], ["Al", 2.454, 2.944, 12.18], ["Al", 4.951, 7.229, 12.113], ["Al", 7.391, 2.924, 12.126], ["Cu", 1.236, 5.093, 11.402], ["Cu", 3.672, 0.812, 11.376], ["Cu", 6.146, 5.062, 11.411], ["Cu", 8.614, 0.76, 11.386], ["Cu", 3.702, 5.079, 11.416], ["Cu", 6.133, 0.789, 11.407], ["Cu", -1.243, 5.071, 11.345], ["Cu", 1.237, 0.795, 11.396], ["Si", 0.129, 1.209, 17.799], ["Si", 6.481, 2.591, 17.736], ["Si", 2.904, 3.78, 17.693], ["Si", -0.662, 5.062, 17.804], ["Si", 5.7, 6.296, 17.778], ["Si", 2.283, 7.463, 17.768], ["Si", 3.679, 0.189, 17.828], ["Ni", 4.335, 7.863, 18.728], ["Ni", 5.805, 0.518, 18.648], ["Ni", 2.234, 1.778, 18.669], ["Ni", -1.256, 2.978, 18.602], ["Ni", 5.04, 4.211, 18.512], ["Ni", 1.481, 5.442, 18.628], ["Ni", -1.993, 6.741, 18.653], ["Si", 7.893, 0.941, 19.389], ["Si", 4.377, 2.181, 19.337], ["Si", 0.829, 3.398, 19.382], ["Si", 7.145, 4.649, 19.32], ["Si", 3.618, 5.813, 19.347], ["Si", 0.136, 7.11, 19.374], ["Si", -3.386, 8.346, 19.413], ["Si", 2.236, 1.777, 20.928], ["Si", -1.275, 2.988, 20.892], ["Si", 5.046, 4.218, 20.853], ["Si", 1.522, 5.448, 20.911], ["Si", -1.976, 6.698, 20.924], ["Si", 4.345, 7.897, 20.962], ["Si", 5.771, 0.53, 20.921], ["Ni", -3.374, 8.336, 21.775], ["Ni", 7.875, 0.951, 21.769], ["Ni", 4.363, 2.181, 21.727], ["Ni", 0.827, 3.409, 21.763], ["Ni", 7.155, 4.637, 21.712], ["Ni", 3.647, 5.837, 21.742], ["Ni", 0.138, 7.098, 21.759], ["Si", 0.143, 1.366, 22.552], ["Si", 6.47, 2.596, 22.54], ["Si", 2.951, 3.808, 22.545], ["Si", -0.571, 5.052, 22.539], ["Si", 5.761, 6.273, 22.536], ["Si", 2.255, 7.501, 22.536], ["Si", 3.664, 0.138, 22.542]]}, "run_times": ["r²SCAN relaxation of a bulk crystal, in our DFT code, 2 runs (3 to 6 atoms): 9 to 26 s each on 16 vCPUs (AMD EPYC, Intel Xeon).", "r²SCAN relaxation of the bulk crystals on their common plane lattice, in our DFT code (3 atoms): 92 s on 16 vCPUs (AMD EPYC).", "search for the stack's forms with the learned potentials PET-MAD-XS and PET-MAD, 4 runs (148 atoms): 760 to 2,152 s each on 16 vCPUs (AMD EPYC, Intel Xeon).", "r²SCAN relaxation of the stack, in our DFT code, 8 runs (142 to 151 atoms): 16 to 28 s each on one H100.", "r²SCAN single point of a strained bulk crystal, in our DFT code (6 atoms): 85 s on 16 vCPUs (Intel Xeon).", "r²SCAN single point, in our DFT code, 2 runs (148 atoms): 57 to 70 s each on one H100.", "r²SCAN relaxation of one of the parted halves, in our DFT code, 2 runs (64 to 84 atoms): 61 to 86 s each on 16 vCPUs (AMD EPYC).", "r²SCAN single point, in our DFT code, 2 runs (64 to 84 atoms): 1,051 to 2,996 s each on 16 vCPUs (Intel Xeon).", "PBEsol relaxation of a bulk crystal, in our DFT code, 2 runs (3 to 6 atoms): 8 to 22 s each on 16 vCPUs (AMD EPYC, Intel Xeon).", "PBEsol single point, in our DFT code, 2 runs (64 to 84 atoms): 310 to 778 s each on 16 vCPUs (Intel Xeon).", "RPBE relaxation of a bulk crystal, in our DFT code, 2 runs (3 to 6 atoms): 15 to 18 s each on 16 vCPUs (AMD EPYC).", "RPBE single point, in our DFT code, 2 runs (64 to 84 atoms): 271 to 390 s each on 16 vCPUs (AMD EPYC, Intel Xeon).", "PBEsol single point, in our DFT code (148 atoms): 41 s on one H100.", "RPBE single point, in our DFT code (148 atoms): 37 s on one H100.", "r²SCAN transmission in our DFT code, 2 runs (264 atoms): 101 to 114 s each on one H100.", "PBEsol transmission in our DFT code (264 atoms): 75 s on one H100.", "LAK transmission in our DFT code (264 atoms): 137 s on one H100."]}